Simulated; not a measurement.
{"formula": "Na5V7O14", "space_group": "P1", "property": "magnetic ground state among collinear orders", "method": {"name": "r²SCAN+U (U = 1 eV on V)", "program": "dft", "known_error": "On oxides and halides with a U in our tests, it told rightly whether a magnet has a net moment or is an antiferromagnet in 158 of 184, missed measured ordered moments by 0.3 μB on average, and gave an order to 10 of 11 that really have none. Its competing phases and elements may have used any of our builds. Put on one zero, their energies agreed within 0.13 meV per atom in nine of ten, but about one magnetic run in fifty ended in another state."}, "notes": ["The moments are spins alone, and a site's is that within a sphere whose radius is about 0.4 of its atom's shortest bond.", "A label such as V1 counts that element's sites, in the structure's order.", "In our tests on oxides, the gap in r²SCAN with a U missed measured ones by 0.5 eV on average, and was about as often too wide as too narrow.", "With a U, an order of the d orbitals can distort a crystal far more than it really does."], "caution": "Some of these results are doubtful; see the notes after them.", "values": {"magnetic_order": "ferromagnetic", "kind_of_order_is_decided_in_this_method": false, "net_moment_μB_per_formula_unit": 12.0, "magnetisation_T": 0.48, "site_moments_μB": {"V1": 1.47, "V5": 1.5, "V4": 1.47, "V6": 1.48, "V3": 1.46, "V7": 0.95, "V2": 0.94}, "list_of_orders": [{"order": "spins opposed in none of the V3–V6 pairs at 2.87 Å, none of the V1–V7 pairs at 2.89 Å, none of the V3–V4 pairs at 2.98 Å and all of the V1–V2 pairs at 5.64 Å", "energy_meV_per_magnetic_atom": 0.0}, {"order": "parallel spins", "energy_meV_per_magnetic_atom": 0}, {"order": "spins opposed in none of the V3–V6 pairs at 2.87 Å, none of the V1–V7 pairs at 2.89 Å, all of the V3–V4 pairs at 2.98 Å and none of the V1–V2 pairs at 5.64 Å", "energy_meV_per_magnetic_atom": 1.1}, {"order": "spins opposed in all of the V3–V6 pairs at 2.87 Å, none of the V1–V7 pairs at 2.89 Å, all of the V3–V4 pairs at 2.98 Å and none of the V1–V2 pairs at 5.64 Å", "energy_meV_per_magnetic_atom": 5.7}]}, "structure": {"cell": {"a": 5.188, "b": 7.021, "c": 8.147, "alpha": 92.59, "beta": 100.5, "gamma": 95.83}, "sites": [["Na", "1a", 0, 0, 0], ["Na", "1a", 0.143, 0.3088, 0.3064], ["Na", "1a", 0.2917, 0.5875, 0.5855], ["Na", "1a", 0.5675, 0.1548, 0.1521], ["Na", "1a", 0.8459, 0.7193, 0.7183], ["V", "1a", 0.0713, 0.1526, 0.6526], ["V", "1a", 0.2099, 0.4459, 0.9394], ["V", "1a", 0.3611, 0.7245, 0.2191], ["V", "1a", 0.4987, 0.0123, 0.5102], ["V", "1a", 0.64, 0.2936, 0.7952], ["V", "1a", 0.7783, 0.5796, 0.0812], ["V", "1a", 0.9228, 0.872, 0.3714], ["O", "1a", 0.0345, 0.6284, 0.3048], ["O", "1a", 0.104, 0.6852, 0.9866], ["O", "1a", 0.1628, 0.8945, 0.5888], ["O", "1a", 0.2525, 0.9823, 0.2831], ["O", "1a", 0.3128, 0.198, 0.8867], ["O", "1a", 0.386, 0.2632, 0.5709], ["O", "1a", 0.4451, 0.4671, 0.162], ["O", "1a", 0.5362, 0.5481, 0.8596], ["O", "1a", 0.6089, 0.7607, 0.451], ["O", "1a", 0.6828, 0.8366, 0.1446], ["O", "1a", 0.7477, 0.0424, 0.7301], ["O", "1a", 0.8311, 0.1151, 0.4138], ["O", "1a", 0.8933, 0.3255, 0.0277], ["O", "1a", 0.9706, 0.408, 0.7181]], "relaxed_in": "r²SCAN+U (U = 1 eV on V)", "starting_structure": "a calculated one from the Materials Project"}, "ground_state": {"method": "r²SCAN+U", "program": "dft", "energy_above_hull_meV_per_atom": 17}, "notes_on_the_results": {"notes": ["By their coarse meshes of k-points, the list's energies can be several meV off.", "The crystal's relaxation began in space group P-1 with 26 atoms in the primitive cell, and didn't keep that symmetry.", "The magnetic order is undecided, since the lowest states are too close to rank with confidence. One of them has opposed spins and no net moment, and the values are for another.", "This is the lowest state found from 48 collinear starts. The list's distances and energies, per V, are from rougher runs with fewer k-points, on the structure relaxed from parallel spins. The gap depends on the order: in r²SCAN+U and on the same k-points, another state, with opposed spins and no net moment, has a gap that is 0.18 eV wider. The list leaves out further states, from +1.1 up.", "The electrons with a U may settle in several states, and this is the lowest that a search found in this cell. The orbitals with a U have less symmetry than the starting structure, and the atoms were free to follow."]}}